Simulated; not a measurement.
{"material": "amorphous SiO₂/largely crystalline HfO₂ with an oxide layer of 50% In and 50% Th", "family": "dipole layers between amorphous silica and largely crystalline hafnia", "design": {"dopant": "Th", "codopant": "In", "share": 50}, "added_cations_1e14_per_cm2": {"In": 3.63, "Th": 3.63}, "method": "Learned potentials made this structure. NEP89 quenched the two films, and PET-MAD relaxed them, and then, with every mass set to 25 u, melted the middle of the stack at 5000 K, held it at 3200 K for 4.5 ps, cooled it to 1400 K in 9 ps and then to 100 K, and relaxed it. r²SCAN at 500 eV (PAW, Γ point, dipole correction) then relaxed it for up to 12 steps, towards 0.12 eV/Å. Atoms tagged 0 stayed where the potentials put them, and those tagged 2 moved as one body. The undoped stacks' and crystalline oxides' values were calculated beforehand in the DFT code, with the same PAW files. A threshold shift is the vacuum step of a blank, which is the same stack with a layer of HfO₂, less this stack's.", "check_against_measurements": "This method missed its check: for six elements, differences between mean shifts were 0.32 V off, where 0.25 was allowed and predicting no change gives 0.44. That supports a large change's direction, and not its size. The other quantities are unchecked. No measured shift was compared for In. No measured shift was compared for Th.", "limits": "There is no silicon channel, gate metal or fixed charge, and the layer was put at the interface by hand. The potentials have no explicit long-range electrostatics. PET-MAD's energies favour large dipoles more than r²SCAN's do, so it probably exaggerates differences between layers. The slab's free faces can set its gap. The melt's height is fixed by an assumed volume for each oxide, which the added thickness mostly repeats.", "note": "This is one small glass. Its step scatters from glass to glass by 0.6 to 1.2 V, depending on the layer, so only the mean of many is a prediction. A state's shares are as the DFT code divides it among the atoms, and another division would give other shares.", "zero_of_the_shifts": "The blank only adds HfO₂ to HfO₂, which should shift nothing, yet its vacuum step lies 0.26 ± 0.05 V from that of the stack with no layer, for an unknown cause. So the zero of these shifts is unsure by about that much, and those from the blank were mostly more negative than the measured ones. This layer's mean shift is negative from the blank and positive from the stack with no layer, so the calculation doesn't show which way it moves a threshold.", "threshold_shift_of_all_cells_V": {"mean": -0.2, "standard_error": 0.065, "cells": 126, "mean_from_the_stack_with_no_layer": 0.063}, "r2SCAN": {"vacuum_step_hafnia_less_silica_eV": -2.829, "slab_gap_eV": 2.471, "highest_filled_state_shares": {"O": 0.96, "Si": 0.04, "Hf": 0.0, "In": 0.0, "Th": 0.0}, "lowest_empty_state_shares": {"O": 0.49, "Si": 0.01, "Hf": 0.05, "In": 0.43, "Th": 0.02}, "threshold_shift_V": 1.185, "largest_force_left_eV_per_angstrom": 0.081, "dopants": {"In": {"effective_coordination_number": 4.86, "oxygen_bond_angstrom": 2.131, "share_of_its_oxygens_on_Si": 0.44, "share_of_its_oxygens_on_Hf": 0.5}, "Th": {"effective_coordination_number": 5.64, "oxygen_bond_angstrom": 2.334, "share_of_its_oxygens_on_Si": 0.41, "share_of_its_oxygens_on_Hf": 0.55}}, "Si_O_Si_bridges": 41, "oxygens_on_one_Si": 14, "O_O_bonds": 0}, "structure_from_the_learned_potentials": {"cell_angstrom": [10.5, 10.5, 29.0], "elements": "O Si Si O O Si Si O O Si O O Si O O O O O Si O O O O O O O O O Si O O Si O O O Si Si O O O Si O O O Si O O Si O O Si Si Si O Si O O O O Si O O Si Si Si O Si Si O O O O O O Hf O Hf Hf O O O O Hf Hf O Hf O O O O O O Hf Hf O O Hf Hf O O Hf O O Hf Hf O O O O Hf Hf O O Hf O O Hf O O O O O Hf O O Hf O Hf O Hf O O O O Hf O O O Hf O O O O Hf In O In O O O O Th Th O In O O O O O Th O O Th O In", "tags": "0111010000010110100011110101010100000000111101111010001110010101110110011122112221212211122212112211221222211112112111221212121112222212112211211111111111111111111111", "positions_angstrom": [[0.079, 10.281, 7.513], [8.017, 4.904, 11.011], [5.805, 6.2, 9.515], [0.92, 3.587, 9.671], [1.404, 2.57, 7.31], [6.663, 3.717, 8.824], [5.028, 10.358, 6.878], [2.867, 2.865, 5.199], [10.083, 4.404, 7.533], [9.795, 4.608, 5.922], [2.537, 8.238, 8.282], [7.915, 3.715, 9.866], [1.362, 2.436, 5.688], [6.628, 5.806, 10.875], [8.266, 4.287, 12.467], [9.0, 10.304, 5.354], [5.981, 7.729, 9.104], [5.268, 10.115, 8.457], [1.043, 3.939, 8.109], [8.203, 4.44, 5.57], [8.15, 9.339, 8.89], [6.147, 5.124, 14.785], [1.22, 6.584, 10.035], [0.536, 8.98, 9.934], [4.459, 1.349, 6.574], [0.502, 2.405, 12.136], [0.972, 0.906, 5.298], [8.728, 7.927, 15.198], [0.024, 10.211, 5.876], [10.367, 5.549, 14.754], [4.045, 9.175, 6.345], [4.588, 3.03, 11.177], [6.815, 3.069, 7.354], [0.403, 8.743, 5.355], [2.076, 5.134, 7.714], [9.358, 0.05, 8.566], [3.682, 5.298, 7.936], [0.218, 3.483, 5.161], [10.279, 6.094, 5.472], [7.656, 1.917, 5.235], [5.177, 4.068, 14.027], [3.663, 0.779, 13.931], [9.278, 5.876, 10.647], [2.976, 3.309, 11.171], [0.621, 7.326, 6.095], [4.223, 5.649, 9.471], [4.732, 1.462, 11.568], [6.185, 9.259, 12.388], [6.521, 9.508, 10.836], [2.228, 7.192, 5.884], [3.771, 0.429, 12.338], [4.264, 2.882, 6.045], [7.805, 0.562, 6.099], [8.265, 0.832, 7.644], [2.532, 3.71, 15.589], [5.402, 3.19, 9.777], [6.486, 5.273, 8.381], [6.435, 10.212, 6.095], [4.238, 3.925, 7.303], [0.222, 6.244, 11.269], [4.31, 6.599, 7.183], [0.878, 4.873, 11.971], [3.308, 7.849, 6.893], [1.363, 3.456, 11.216], [1.117, 7.831, 8.967], [9.775, 0.748, 9.942], [7.058, 3.302, 5.783], [6.537, 9.245, 9.249], [3.592, 4.18, 14.486], [5.545, 3.432, 5.166], [0.199, 7.421, 7.679], [7.289, 1.126, 16.277], [5.722, 2.723, 14.779], [9.739, 0.38, 20.242], [4.162, 3.783, 22.313], [0.28, 3.785, 23.788], [5.691, 8.832, 19.525], [2.775, 9.737, 18.584], [5.578, 5.538, 21.83], [3.048, 5.532, 22.025], [2.722, 0.281, 23.836], [3.068, 2.614, 16.685], [6.826, 2.032, 23.414], [1.201, 5.41, 19.853], [8.299, 5.533, 22.026], [6.827, 9.031, 23.414], [6.877, 4.247, 19.488], [8.194, 2.058, 18.73], [9.493, 7.189, 20.186], [7.971, 7.281, 23.837], [5.531, 3.786, 23.785], [5.575, 2.035, 21.828], [5.128, 5.58, 19.545], [1.577, 9.03, 23.415], [1.574, 3.506, 19.755], [2.337, 10.249, 16.616], [1.577, 5.531, 23.416], [4.164, 7.283, 22.315], [9.528, 3.974, 20.204], [6.669, 8.976, 17.748], [1.577, 2.032, 23.414], [0.281, 0.285, 23.787], [1.963, 4.944, 16.486], [9.414, 3.782, 22.314], [9.413, 7.284, 22.314], [0.28, 7.287, 23.79], [0.326, 2.036, 21.83], [0.003, 2.728, 17.554], [10.487, 5.606, 18.334], [3.251, 6.535, 17.011], [8.404, 5.597, 19.263], [3.049, 9.032, 22.026], [0.874, 9.403, 13.877], [10.225, 4.57, 16.517], [7.972, 0.281, 23.836], [1.735, 1.093, 18.847], [7.814, 0.092, 17.885], [4.43, 3.705, 20.21], [2.722, 7.279, 23.838], [3.048, 2.034, 22.024], [8.313, 5.206, 17.276], [8.298, 9.033, 22.025], [0.021, 7.598, 14.525], [2.723, 3.782, 23.839], [2.906, 5.814, 19.005], [9.412, 0.283, 22.312], [4.171, 10.329, 19.882], [6.454, 2.219, 19.847], [5.357, 2.178, 18.247], [4.162, 0.283, 22.313], [5.53, 0.287, 23.786], [0.328, 5.537, 21.831], [8.299, 2.034, 22.024], [5.53, 7.286, 23.789], [10.189, 8.997, 19.649], [0.327, 9.036, 21.83], [9.573, 9.683, 17.898], [6.991, 10.434, 13.157], [6.827, 5.531, 23.415], [5.577, 9.036, 21.831], [4.456, 7.36, 20.282], [1.485, 8.452, 19.261], [7.973, 3.781, 23.838], [10.383, 2.212, 19.545], [5.928, 0.704, 14.689], [1.121, 3.009, 15.059], [3.297, 2.641, 18.808], [3.974, 8.319, 17.866], [2.349, 0.211, 11.63], [4.998, 5.439, 17.522], [6.83, 0.125, 19.746], [3.118, 9.063, 14.784], [0.25, 10.262, 11.671], [6.822, 6.876, 19.45], [1.244, 1.418, 16.576], [4.506, 9.447, 12.456], [1.641, 7.569, 15.849], [0.093, 7.352, 12.449], [5.185, 3.916, 12.418], [6.442, 7.858, 13.145], [6.929, 3.444, 16.627], [4.201, 7.052, 15.342], [8.876, 3.439, 15.419], [6.541, 7.462, 15.325], [5.271, 9.389, 15.359], [9.919, 3.786, 13.531]]}, "structure_after_r2SCAN": {"cell_angstrom": [10.5, 10.5, 29.0], "elements": "O Si Si O O Si Si O O Si O O Si O O O O O Si O O O O O O O O O Si O O Si O O O Si Si O O O Si O O O Si O O Si O O Si Si Si O Si O O O O Si O O Si Si Si O Si Si O O O O O O Hf O Hf Hf O O O O Hf Hf O Hf O O O O O O Hf Hf O O Hf Hf O O Hf O O Hf Hf O O O O Hf Hf O O Hf O O Hf O O O O O Hf O O Hf O Hf O Hf O O O O Hf O O O Hf O O O O Hf In O In O O O O Th Th O In O O O O O Th O O Th O In", "tags": "0111010000010110100011110101010100000000111101111010001110010101110110011122112221212211122212112211221222211112112111221212121112222212112211211111111111111111111111", "positions_angstrom": [[0.079, 10.281, 7.513], [8.039, 4.962, 10.956], [5.819, 6.235, 9.465], [0.905, 3.602, 9.661], [1.404, 2.57, 7.31], [6.708, 3.781, 8.776], [5.028, 10.358, 6.878], [2.867, 2.865, 5.199], [10.083, 4.404, 7.533], [9.795, 4.608, 5.922], [2.537, 8.238, 8.282], [7.962, 3.787, 9.806], [1.362, 2.436, 5.688], [6.663, 5.863, 10.818], [8.261, 4.306, 12.401], [9.0, 10.304, 5.354], [5.981, 7.765, 9.081], [5.268, 10.115, 8.457], [1.043, 3.939, 8.109], [8.203, 4.44, 5.57], [8.184, 9.307, 8.829], [6.178, 5.24, 14.615], [1.258, 6.642, 10.026], [0.5, 9.036, 9.878], [4.459, 1.349, 6.574], [0.571, 2.421, 12.063], [0.972, 0.906, 5.298], [8.761, 8.072, 15.114], [0.024, 10.211, 5.876], [10.385, 5.664, 14.596], [4.045, 9.175, 6.345], [4.627, 3.115, 11.058], [6.815, 3.069, 7.354], [0.403, 8.743, 5.355], [2.076, 5.134, 7.714], [9.358, 0.05, 8.566], [3.682, 5.298, 7.936], [0.218, 3.483, 5.161], [10.279, 6.094, 5.472], [7.656, 1.917, 5.235], [5.197, 4.206, 13.845], [3.686, 0.889, 13.763], [9.306, 5.945, 10.646], [3.014, 3.369, 11.094], [0.621, 7.326, 6.095], [4.245, 5.661, 9.463], [4.802, 1.551, 11.443], [6.268, 9.378, 12.296], [6.612, 9.596, 10.756], [2.228, 7.192, 5.884], [3.827, 0.519, 12.172], [4.264, 2.882, 6.045], [7.805, 0.562, 6.099], [8.265, 0.832, 7.644], [2.559, 3.808, 15.356], [5.436, 3.25, 9.678], [6.511, 5.329, 8.321], [6.435, 10.212, 6.095], [4.238, 3.925, 7.303], [0.256, 6.301, 11.242], [4.31, 6.599, 7.183], [0.913, 4.915, 11.933], [3.308, 7.849, 6.893], [1.41, 3.506, 11.174], [1.108, 7.872, 8.948], [9.727, 0.815, 9.919], [7.058, 3.302, 5.783], [6.57, 9.265, 9.187], [3.609, 4.34, 14.273], [5.545, 3.432, 5.166], [0.199, 7.421, 7.679], [7.286, 1.228, 16.054], [5.698, 2.849, 14.603], [9.76, 0.446, 19.951], [4.194, 3.873, 22.004], [0.312, 3.876, 23.479], [5.725, 8.885, 19.183], [2.838, 9.836, 18.315], [5.609, 5.628, 21.522], [3.08, 5.623, 21.716], [2.754, 0.372, 23.527], [3.088, 2.696, 16.433], [6.858, 2.122, 23.105], [1.277, 5.466, 19.584], [8.331, 5.624, 21.717], [6.858, 9.122, 23.105], [6.912, 4.322, 19.185], [8.257, 2.13, 18.466], [9.482, 7.337, 19.882], [8.003, 7.372, 23.528], [5.563, 3.876, 23.477], [5.607, 2.126, 21.519], [5.151, 5.656, 19.244], [1.609, 9.121, 23.106], [1.62, 3.574, 19.47], [2.469, 10.349, 16.353], [1.608, 5.622, 23.107], [4.195, 7.374, 22.006], [9.569, 4.053, 19.911], [6.813, 9.004, 17.452], [1.608, 2.122, 23.105], [0.313, 0.376, 23.478], [1.998, 5.033, 16.266], [9.446, 3.873, 22.005], [9.445, 7.375, 22.005], [0.312, 7.378, 23.481], [0.358, 2.127, 21.521], [0.085, 2.806, 17.285], [10.544, 5.726, 18.103], [3.248, 6.651, 16.756], [8.436, 5.697, 19.012], [3.081, 9.122, 21.717], [0.87, 9.538, 13.813], [10.27, 4.669, 16.317], [8.004, 0.372, 23.527], [1.741, 1.139, 18.583], [7.893, 0.172, 17.588], [4.447, 3.794, 19.92], [2.753, 7.37, 23.529], [3.08, 2.125, 21.716], [8.35, 5.343, 17.04], [8.33, 9.124, 21.717], [0.024, 7.716, 14.438], [2.754, 3.872, 23.53], [2.968, 5.888, 18.728], [9.444, 0.374, 22.004], [4.2, 10.473, 19.629], [6.502, 2.274, 19.557], [5.401, 2.278, 17.97], [4.194, 0.374, 22.004], [5.562, 0.378, 23.477], [0.359, 5.628, 21.522], [8.33, 2.124, 21.715], [5.562, 7.376, 23.48], [10.268, 9.09, 19.324], [0.359, 9.126, 21.521], [9.71, 9.85, 17.578], [7.024, 10.59, 13.049], [6.859, 5.622, 23.106], [5.609, 9.126, 21.522], [4.488, 7.439, 20.0], [1.564, 8.526, 18.981], [8.004, 3.872, 23.529], [10.403, 2.278, 19.24], [5.872, 0.821, 14.534], [1.16, 3.112, 14.808], [3.334, 2.673, 18.541], [4.102, 8.431, 17.661], [2.413, 0.242, 11.49], [5.068, 5.574, 17.236], [6.846, 0.192, 19.404], [3.142, 9.133, 14.504], [0.279, 10.382, 11.596], [6.839, 6.96, 19.174], [1.28, 1.463, 16.269], [4.581, 9.547, 12.325], [1.678, 7.672, 15.73], [0.155, 7.427, 12.4], [5.233, 4.042, 12.251], [6.532, 7.987, 13.058], [6.956, 3.584, 16.39], [4.198, 7.163, 15.1], [8.917, 3.51, 15.258], [6.552, 7.58, 15.228], [5.263, 9.49, 15.195], [9.951, 3.826, 13.388]]}, "run_times": ["melt and quench of 2 cells with the learned potential PET-MAD, 64 runs (166 atoms): 2,127 to 7,478 s each on 4 vCPUs (AMD EPYC, Intel Xeon).", "r²SCAN relaxation, 128 runs (166 atoms): 109 to 1,569 s each on 16 vCPUs (AMD EPYC, Intel Xeon).", "HSE06 single point, 4 runs (166 atoms): 486 to 1,029 s each on 16 vCPUs (AMD EPYC, Intel Xeon)."]}